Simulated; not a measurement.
{"formula": "CrVO3", "space_group": "P-1", "property": "effective masses", "method": {"name": "r²SCAN+U without spin–orbit coupling or phonons, as the bare bands' conductivity masses, averaged over each edge's carriers at 300 K", "program": "The DFT code and BoltzTraP2 26.3.1"}, "notes": ["A carrier's mass is the harmonic mean over directions.", "The distance to the next band is the least at one k-point, among the states within 0.1 eV of the edge.", "The moments are held in their order, which a real crystal may have lost at 300 K. Another order, even of nearly the same energy, can halve or double a heavy mass.", "Values are capped at 50 mₑ. A heavier mass is only rough, and the interpolation's noise can make it far too light.", "These masses can depend strongly on the U, and with the same U two codes differed by a quarter in one of our tests. Real carriers in such a crystal may hop as small polarons, which are left out.", "The remaining notes are on the crystal's structure and ground state.", "In our tests on oxides, the gap in r²SCAN with a U missed measured ones by 0.5 eV on average, and was about as often too wide as too narrow.", "r²SCAN+U can choose the wrong magnetic order, or give one to a crystal that really has none."], "caution": "Some of these results are doubtful; see the notes after them.", "structure": {"cell": {"a": 4.99, "b": 5.409, "c": 8.652, "alpha": 74.49, "beta": 89.97, "gamma": 63.03}, "sites": [["Cr", "2i", 0.022, 0.458, 0.1757], ["Cr", "2i", 0.2287, 0.0402, 0.5765], ["V", "2i", 0.2742, 0.949, 0.9229], ["V", "2i", 0.476, 0.5522, 0.3256], ["O", "2i", 0.0251, 0.75, 0.2796], ["O", "2i", 0.0295, 0.7466, 0.9715], ["O", "2i", 0.0653, 0.7533, 0.6239], ["O", "2i", 0.4275, 0.2534, 0.8751], ["O", "2i", 0.4694, 0.2509, 0.2231], ["O", "2i", 0.4717, 0.2475, 0.5273]], "relaxed_in": "r²SCAN+U (U = 1 eV on Cr and 1 eV on V)", "starting_structure": "a calculated one from the Materials Project"}, "values": {"electron_mass_mₑ": 9.4, "electron_masses_by_direction_mₑ": {"at 17° from a": 5.7, "along [1−11]": 7.2, "at 31° from b": "over 50"}, "electron_density_of_states_mass_mₑ": 7.8, "effective_density_of_conduction_states_at_300_K_per_cm3": 5.5e+20, "distance_to_the_next_conduction_band_of_its_spin_eV": 0.16, "hole_mass_mₑ": 13, "hole_masses_by_direction_mₑ": {"at 12° from a": 6.8, "at 12° from the normal to the ab plane": 17, "at 21° from the normal to the ac plane": 47}, "hole_density_of_states_mass_mₑ": 10, "effective_density_of_valence_states_at_300_K_per_cm3": 8e+20, "distance_to_the_next_valence_band_of_its_spin_eV": 0.03}, "ground_state": {"method": "r²SCAN+U", "program": "dft", "energy_above_hull_meV_per_atom": 7, "magnetic_order": "antiferromagnetic"}, "notes_on_the_results": {"notes": ["Electrons: 5.67 mₑ at 17° from a, 7.18 along [1−11] and 510 at 31° from b, with a harmonic mean of 9.44. Their density-of-states mass, with all bands and valleys, is 7.82 mₑ. At the edge's own wavevector, the next band of its spin lies 0.35 eV higher. Among the states within 0.1 eV of the edge, that vertical distance falls to about 0.16 eV.", "The gap of these bands, 1.09 eV, is well under HSE06's, 2.63, but HSE06 can overstate the gaps of such compounds, so either may be the nearer.", "The magnetic cell is twice as large as the crystal's primitive cell. That folds the bands, so the next band can be the same one, brought from another wavevector."], "on_the_method": {"known_error": "We have no test on magnets or on bands as narrow as its electrons' and holes', whose masses depend strongly on the functional and the U, and whose real carriers often hop as small polarons."}}, "run_times": {"this_property": ["r²SCAN+U single point with band energies, 4 runs (40 atoms, 128 k-points, spin-polarised): from 2.6 min (bands at 82 k-points) to 5.3 min (bands at 320 k-points) on 16 vCPUs (Intel Xeon), summing to 16 min.", "BoltzTraP2, band interpolation and Boltzmann transport (40 atoms, 20 bands, 250 irreducible k-points): 5 s on 4 vCPUs (AMD EPYC).", "Together these used 4.2 vCPU-hours."]}}